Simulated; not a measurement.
{"formula": "Li8Mn2Pa2O11", "space_group": "P1", "property": "orbital make-up of the electronic states", "method": {"name": "r²SCAN+U (U = 1.7 eV on Mn), with Löwdin's projections of the states", "program": "our DFT code", "known_error": "In our tests on eleven compounds of Cr to Ni, VASP's U, which acts on other orbitals than our DFT code's, gave the d states 1 to 9 points more of the valence edge, in one made the lowest empty state another band's, and moved the d states' centre up by up to 0.4 eV and the anion's p down by up to 0.6 in the five where those were compared, while another choice of orbitals often changes a share by 10 to 60% of itself."}, "notes": ["Our DFT code projects the states on free atoms' orbitals, made orthogonal by Löwdin's method, and our own script averages over energy, so counts and shares are approximate.", "A shell's centre is the mean energy of the middle 80% of its filled states, over all its element's atoms, and its marks are the means around their 10% and 90% points. Its count includes its share of the bonds, so a formally empty shell has one too.", "What a shell has below the lowest energy that is counted, as in the 2s bands of N, O and F, is left out, so its count can be short.", "Energies are from the valence-band top, and states are counted down to −12 eV. A shell may have gaps between its marks, so its centre is a mean and needn't be a level. Weight in a distant band can pull a mark far out, and the centre too.", "The U lowers the filled states of the shell that it acts on and raises the empty ones, so these figures depend on its size.", "In reality the 5f states of Pa are much changed by spin–orbit coupling and by correlation, which are left out, so their figures are only a rough guide.", "The shares of the highest filled and the lowest empty state are means over any states that are degenerate with them. Those within 0.3 eV can differ, since a flatter band nearby can outweigh that state.", "The rest of the states lies in shells that aren't named, such as most elements' outer s, or in no orbital, as between the atoms. Most metals' empty p shells aren't projected on, so their neighbours' counts and shares take in part of that weight.", "The d shell of Pa is wide enough to take in part of the neighbours' states, so its weight in the filled states can be too high.", "The remaining notes are on the crystal's structure and ground state.", "Few compounds of Pa have been made, so a missing competing phase is likelier than usual.", "In our tests on oxides of divalent Mn or Ni, the gap in r²SCAN with a U was mostly too narrow, by up to 1.8 eV.", "r²SCAN+U can choose the wrong magnetic order, or give one to a crystal that really has none."], "caution": "The crystal's structure or ground state is in some doubt; see the notes after the results.", "structure": {"cell": {"a": 5.354, "b": 5.674, "c": 8.476, "alpha": 99.08, "beta": 83.05, "gamma": 88.45}, "sites": [["Li", "1a", 0, 0, 0], ["Li", "1a", 0.0863, 0.3329, 0.3273], ["Li", "1a", 0.1807, 0.3487, 0.8629], ["Li", "1a", 0.2281, 0.7713, 0.6971], ["Li", "1a", 0.3012, 0.2569, 0.52], ["Li", "1a", 0.5536, 0.6834, 0.8997], ["Li", "1a", 0.8365, -0.022, 0.3239], ["Li", "1a", 0.9091, 0.5615, 0.1003], ["Mn", "1a", 0.4855, 0.1998, 0.088], ["Mn", "1a", 0.7178, 0.5707, 0.5256], ["Pa", "1a", 0.3469, 0.7506, 0.2655], ["Pa", "1a", 0.683, 0.1222, 0.7121], ["O", "1a", 0.1527, 0.0462, 0.1969], ["O", "1a", -0.0605, 0.2387, 0.5243], ["O", "1a", 0.2843, 0.5311, 0.0456], ["O", "1a", 0.3578, 0.0177, 0.8576], ["O", "1a", 0.4599, 0.4127, 0.3352], ["O", "1a", 0.4408, 0.4424, 0.6964], ["O", "1a", 0.6757, 0.8589, 0.1194], ["O", "1a", 0.4795, -0.072, 0.5067], ["O", "1a", 0.8224, 0.2891, 0.9375], ["O", "1a", 0.9673, 0.6537, 0.3381], ["O", "1a", 0.8657, 0.7917, 0.7251]], "relaxed_in": "r²SCAN+U (U = 1.7 eV on Mn)", "starting_structure": "a calculated one from the Open Quantum Materials Database"}, "values": {"filled_shells": {"Mn 3d": {"electrons_per_atom": 5.2, "centre_eV": -2.63, "lower_mark_eV": -4.7, "upper_mark_eV": -0.3}, "Pa 6d": {"electrons_per_atom": 1.7, "centre_eV": -4.39, "lower_mark_eV": -5.2, "upper_mark_eV": -2.9}, "Pa 5f": {"electrons_per_atom": 1.6, "centre_eV": -2.83, "lower_mark_eV": -4.3, "upper_mark_eV": -1.5}, "O 2p": {"electrons_per_atom": 5.0, "centre_eV": -3.18, "lower_mark_eV": -4.8, "upper_mark_eV": -1.6}}, "shares_within_0.3_eV_of_the_valence_band_top_percent": {"Mn 3d": 47, "O 2p": 45, "Pa 5f": 3, "Pa 6d": 1, "the rest": 4}, "shares_within_0.3_eV_of_the_conduction_band_bottom_percent": {"Pa 5f": 96, "Mn 3d": 1, "O 2p": 1, "Pa 6d": 1, "the rest": 1}, "shares_of_the_highest_filled_state_percent": {"Mn 3d": 46, "O 2p": 44, "Pa 5f": 3, "Pa 6d": 1, "the rest": 5}, "shares_of_the_lowest_empty_state_percent": {"Pa 5f": 96, "Mn 3d": 2, "Pa 6d": 1, "O 2p": 1, "the rest": 1}}, "ground_state": {"method": "r²SCAN+U", "program": "our DFT code", "energy_above_hull_meV_per_atom": 36, "magnetic_order": "ferrimagnetic"}, "notes_on_the_results": {"notes": ["The remaining notes are on the crystal's structure and ground state.", "The crystal's relaxation moved far from the starting structure."]}, "run_times": {"this_property": ["Our DFT code, r²SCAN+U single point with density of states (23 atoms, 75 k-points, 770-point k-mesh for the density of states, spin-polarised): 8.6 min on 16 vCPUs (Intel Xeon)."]}}